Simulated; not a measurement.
{"formula": "Sr3Al2P4", "space_group": "C2/c", "property": "point defect", "of": {"defect": "Si on Al's site"}, "method": {"name": "r²SCAN supercell at one k-point, searched from several starting structures in PBEsol, corrected for its size, and set against HSE06's band edges", "program": "VASP 6.6.1, with our DFT code for the band edges and the permittivity, and pydefect 0.10.1 for the correction", "known_error": "Twenty donors' levels were 0.15 eV from measured ones on average, but the seven deeper than 0.1 eV were 0.4 off and the worst 1.4; formation energies were 0.5 eV off for Schottky and Frenkel pairs, nearly all in halides, and a like calculation of neutral oxygen vacancies was 0.8 eV off."}, "notes": ["Charges from +1 to −1 were calculated, in a supercell of 54 atoms whose images lie 10.2 Å apart. There, at one mean-value k-point, away from Γ, VASP relaxed eleven defect structures with PBEsol, and then, with r²SCAN, the best at each charge that the defect held. A relaxation stops, often at its first step in the second functional, once it is predicted to gain under 4 meV more in the first or 8 meV in the second, and that gain is counted. One that runs out of steps may have up to 50 meV left. The size correction (after Kumagai and Oba) uses a static permittivity of 13.3 to 17.2 by axis.", "Only the nearest neighbours are listed, so longer bonds may be left out.", "The remaining notes are on the crystal's structure and ground state.", "The gap in r²SCAN is typically 20 to 30% too narrow, by our tests."], "caution": "Some of these results are doubtful; see the notes after them.", "structure": {"cell": {"a": 13.199, "b": 10.184, "c": 6.682, "beta": 91.21}, "sites": [["Sr", "4e", 0, 0.0983, 0.25], ["Sr", "8f", 0.1226, 0.3692, 0.5427], ["Al", "8f", 0.2051, 0.1231, 0.9197], ["P", "8f", 0.1186, 0.3225, 0.0237], ["P", "8f", 0.1608, 0.0789, 0.5789]], "relaxed_in": "r²SCAN", "starting_structure": "a calculated one from the Materials Project"}, "values": {"host_band_gap_eV": 1.98, "stable_charges": [1, 0], "further_charges_may_be_stable": true, "transition_levels": [{"charges": "+1/0", "above_valence_band_eV": null, "below_conduction_band_eV": null}], "formation_energy_with_fermi_level_at_valence_band_top_eV": {"+1": -0.5, "0": null, "-1": 3.22}, "formation_energy_with_fermi_level_in_mid_gap_eV": 0.49, "growth_for_these_energies": {"favours_the_defect": "most", "chemical_potentials_from_elements_at_0_K_eV": {"Si": 0.0, "Al": -0.69}, "in_equilibrium_with": ["solid Sr₃Si₂P₄ (structure by analogy)"]}, "unpaired_electrons": {"+1": 0, "0": 1}}, "ground_state": {"method": "r²SCAN", "program": "our DFT code", "energy_above_hull_meV_per_atom": 0, "magnetic_order": "none"}, "notes_on_the_results": {"notes": ["Aligned by the mean electrostatic potential, HSE06's valence-band top lies 0.28 eV below r²SCAN's, and its conduction-band bottom 0.07 eV above r²SCAN's, whose gap is 1.62 eV with the supercell's settings. Unless it is said below, a deep level stays put while those edges move, so its depth changes by that edge's shift.", "It isn't known whether the defect can turn negative.", "At a charge of +1, it has 4 P at 2.27 to 2.31 Å, where Al had 4 P at 2.38 to 2.44 Å. At a charge of 0 the defect has the localised electron. 29% of its orbital is on one Si, with 19% in all on two P and 10% on one Sr, up to 5.1 Å away. The Si's 4 bonds to P, of 2.27 to 2.31 Å, lengthen by between 0.02 and 0.20 Å.", "At a charge of −1 it or the atoms near it can rearrange, but the best such structure that was found misses being stable by 0.01 eV where it comes nearest: it has 3 P at 2.28 to 2.32 Å, where Al had 4 P at 2.38 to 2.44 Å (of which 1 P is now 3.20 Å away).", "The following capture's numbers are only for information, and aren't settled, since the energy of one of its two charges isn't. At a charge of 0 the defect can capture a hole from the valence-band top, which frees 1.74 eV. The atoms then move, by 2.9 amu^½ Å in mass-weighted distance, and give 0.38 eV to phonons, so the emission peaks at 1.36 eV. Of that relaxation, 0.12 eV is the correction for the cell's size, mostly for the ions' polarisation beyond it. The motion and its forces are only those within the cell. By the forces that set off that motion, the phonons' mean energy is 30 meV, and so the Huang–Rhys factor is 13. That makes the band 0.25 eV wide at half its height in the cold, and 0.35 eV at 300 K. The two states' parabolas cross 1.2 eV up, which is the classical barrier to capture without light. Any error in HSE06's gap passes into these energies.", "At a charge of 0 the electron is loosely trapped. In our tests such ones came out up to 1.1 eV deeper than in HSE06, so that charge's energy and levels aren't settled.", "These numbers aren't settled, and are only for information. With the Fermi level at the valence-band top, the formation energy came out at 1.24 eV at a charge of 0. A localised carrier's energy is from an orbital of the distorted cell without it, and moves with its band edge from r²SCAN to HSE06. Counted from the valence-band top, the runs put the level (+1/0) at 1.74 eV.", "With the Fermi level less than 0.50 eV above the valence-band top its energy is below zero, so it would form until it had pushed the Fermi level back.", "The remaining notes are on the crystal's structure and ground state.", "Learned potentials relaxed some other structures of this formula and put them higher, and DFT didn't calculate them, so one may still be lower."]}, "run_times": {"this_property": ["Our DFT code, r²SCAN single point (18 atoms, 24 k-points): 9 s on 4 vCPUs (AMD EPYC).", "Our DFT code, HSE06 single point (18 atoms, 36 k-points): 84 s on 32 vCPUs (AMD EPYC).", "Our DFT code, r²SCAN single point with band energies (18 atoms, 50 k-points, bands at 4 k-points): 13 s on 4 vCPUs (AMD EPYC).", "Our DFT code, r²SCAN DFPT Γ-point phonons, permittivity and Born charges with their ground state (18 atoms, 32 k-points, further k-points of its own for the field's response): 81 s on 16 vCPUs (AMD EPYC).", "pydefect, finite-size charge corrections, 16 runs: 3 to 5 s each on 4 vCPUs (AMD EPYC), summing to 54 s.", "Its runs, timed or not, include those on the perfect crystal, and any on an element, but not those behind its hull of competing phases."]}}